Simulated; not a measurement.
{"formula": "MgTiRh", "space_group": "P4/nmm", "property": "plasma frequency and Fermi velocity", "method": {"name": "r²SCAN", "program": "The DFT code and BoltzTraP2 26.3.1", "known_error": "In our tests on 28 metals, its plasma frequencies missed the measured ones by 13% in the median and were mostly too high, most of all in the magnets Fe and FeSn, at 1.7 and 2.6 times the measured."}, "notes": ["BoltzTraP2 interpolated the bands from 3388 irreducible k-points. The sums over the Fermi surface are at 300 K, without spin–orbit coupling. The plasma frequency is Drude's, unscreened. All electrons are taken to have one mean free path λ, which isn't calculated. Correlations that make electrons heavier are left out."], "values": {"plasma_frequency_eV": 3.26, "rms_fermi_velocity_1e5_m_per_s": 3.59, "resistivity_times_mean_free_path_1e-16_ohm_m2": 17.9, "lowest_plasma_frequency_eV": 2.25, "highest_plasma_frequency_eV": 3.66, "resistivity_times_mean_free_path_along_best_axis_1e-16_ohm_m2": 14.6, "resistivity_times_mean_free_path_along_worst_axis_1e-16_ohm_m2": 32.5}, "structure": {"origin_choice": 2, "cell": {"a": 3.098, "c": 10.151}, "sites": [["Mg", "2c", 0.25, 0.25, 0.1096], ["Ti", "2c", 0.25, 0.25, 0.4112], ["Rh", "2c", 0.25, 0.25, 0.7247]], "relaxed_in": "r²SCAN", "starting_structure": "a calculated one from the Open Quantum Materials Database"}, "ground_state": {"method": "r²SCAN", "program": "dft", "energy_above_hull_meV_per_atom": 0, "magnetic_order": "none"}, "notes_on_the_results": {"notes": ["The plasma frequency is 3.66 eV in the ab plane and 2.25 along c, with a root mean square of 3.26. On their own k-mesh, these sums have 0.51 states per eV and atom at the Fermi level.", "The resistivity times λ is 14.6 × 10⁻¹⁶ Ω m² in the ab plane and 32.5 along c, with a harmonic mean of 17.9."]}, "run_times": {"this_property": ["r²SCAN single point with band energies, 6 runs (6 atoms, 486 k-points): from 11 s (bands at 84 k-points) to 24 s (bands at 320 k-points) on 4 vCPUs (AMD EPYC), summing to 1.9 min.", "r²SCAN single point with band energies, 4 runs (6 atoms, 486 k-points): from 13 s to 20 s (both of those: bands at 1,694 k-points) on 16 vCPUs (AMD EPYC), summing to 65 s.", "BoltzTraP2, band interpolation and Boltzmann transport, 4 runs (6 atoms, 7 bands): from 4 s (84 irreducible k-points) to 13 s (1,265 irreducible k-points) on 4 vCPUs (AMD EPYC), summing to 25 s.", "BoltzTraP2, band interpolation and Boltzmann transport (6 atoms, 7 bands, 3,388 irreducible k-points): 60 s on 32 vCPUs (AMD EPYC).", "Together these used 59 vCPU-minutes."]}}